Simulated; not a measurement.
{"formula": "La3ZnGa2", "space_group": "P-3m1", "property": "orbital make-up of the electronic states", "method": {"name": "r²SCAN, with Löwdin's projections of the states", "program": "our DFT code", "known_error": "In our tests on 61 crystals, our DFT code and VASP agreed within 0.05 eV on a centre and 1 point on a share nine times in ten, but another choice of orbitals often changes a share by 10 to 60% of itself, and typically moves a centre by 0.1 eV, or by 0.3 for an early metal's d and 0.7 for a metal's p."}, "notes": ["Our DFT code projects the states on free atoms' orbitals, made orthogonal by Löwdin's method, and our own script averages over energy, so counts and shares are approximate.", "A shell's centre is the mean energy of the middle 80% of its filled states, over all its element's atoms, and its marks are the means around their 10% and 90% points. Its count includes its share of the bonds, so a formally empty shell has one too.", "In our tests against measurement (in arXiv:1505.05245 and arXiv:2007.11150), r²SCAN put the d states of Zn and Cd 1.6 to 3.2 eV too high.", "Energies are from the Fermi level, and states are counted down to −12 eV, or −17 for La 5d, Zn 3d, Ga 4s and Ga 4p. A shell may have gaps between its marks, so its centre is a mean and needn't be a level. Weight in a distant band can pull a mark far out, and the centre too.", "Densities of states are of both spins, and are converged to about 5%, except beside narrow peaks and in dips. Those at the Fermi level are averaged over about 0.1 eV, so beside a steep edge they take in its tail.", "The rest of the states lies in shells that aren't named, such as most elements' outer s, or in no orbital, as between the atoms. Most metals' empty p shells aren't projected on, so their neighbours' counts and shares take in part of that weight.", "The d shell of La is wide enough to take in part of the neighbours' states, so its weight in the filled states and at the Fermi level can be too high.", "The f shell of La is empty in the free atom, so its count is mixed in from other states, and its weight in the filled states and at the Fermi level depends much on the projection."], "structure": {"cell": {"a": 5.334, "c": 13.062}, "sites": [["La", "2c", 0, 0, 0.2491], ["La", "2d", "1/3", "2/3", 0.0816], ["La", "2d", "1/3", "2/3", 0.582], ["Zn", "2d", "1/3", "2/3", 0.3308], ["Ga", "1a", 0, 0, 0], ["Ga", "1b", 0, 0, 0.5], ["Ga", "2d", "1/3", "2/3", 0.8274]], "relaxed_in": "r²SCAN", "starting_structure": "a calculated one from the Alexandria database"}, "values": {"filled_shells": {"La 5d": {"electrons_per_atom": 2.3, "centre_eV": -1.74, "lower_mark_eV": -5.4, "upper_mark_eV": -0.2}, "La 4f": {"electrons_per_atom": 0.2, "centre_eV": -0.93, "lower_mark_eV": -3.6, "upper_mark_eV": -0.1}, "Zn 3d": {"electrons_per_atom": 9.9, "centre_eV": -7.23, "lower_mark_eV": -7.3, "upper_mark_eV": -7.2}, "Ga 4s": {"electrons_per_atom": 1.2, "centre_eV": -5.81, "lower_mark_eV": -6.5, "upper_mark_eV": -4.2}, "Ga 4p": {"electrons_per_atom": 2.1, "centre_eV": -1.3, "lower_mark_eV": -3.1, "upper_mark_eV": -0.3}}, "states_at_the_fermi_level_per_eV_per_atom": 0.84, "mean_states_per_eV_per_atom_in_ranges_from_the_fermi_level": {"−1.5 to 0 eV": 0.83, "−0.3 to 0 eV": 1.02, "0 to 0.3 eV": 0.65, "0 to 1.5 eV": 1.02}, "shares_at_the_fermi_level_percent": {"La 5d": 65, "Ga 4p": 18, "La 4f": 6, "Ga 4s": 1, "the rest": 9}, "states_at_the_fermi_level_per_eV_per_atom_of_its_element": {"La 5d": 1.08, "La 4f": 0.11, "Zn 3d": 0.013, "Ga 4s": 0.034, "Ga 4p": 0.46}}, "ground_state": {"method": "r²SCAN", "program": "our DFT code", "energy_above_hull_meV_per_atom": 41, "magnetic_order": "none"}, "notes_on_the_results": {"notes": ["Within 1.5 eV of the Fermi level the density of states, per eV and atom and averaged over about 0.1 eV, is highest (1.93) at +1.05 eV. Within 1.5 eV of the Fermi level it is lowest (0.25) at +0.45 eV."]}, "run_times": {"this_property": ["Our DFT code, r²SCAN single point with density of states (12 atoms, 192 k-points, 980-point k-mesh for the density of states): 25 s on 16 vCPUs (AMD EPYC)."]}}